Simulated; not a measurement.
{"formula": "La6RhTe2", "space_group": "P-62m", "property": "orbital make-up of the electronic states", "method": {"name": "r²SCAN+rVV10, with Löwdin's projections of the states", "program": "our DFT code", "known_error": "In our tests on 61 crystals, our DFT code and VASP agreed within 0.05 eV on a centre and 1 point on a share nine times in ten, but another choice of orbitals often changes a share by 10 to 60% of itself, and typically moves a centre by 0.1 eV, or by 0.3 for an early metal's d and 0.7 for a metal's p."}, "notes": ["Our DFT code projects the states on free atoms' orbitals, made orthogonal by Löwdin's method, and our own script averages over energy, so counts and shares are approximate.", "The values leave out spin–orbit coupling."], "caution": "The crystal's structure or ground state is in some doubt; see the notes after the results.", "values": {"filled_shells": null, "shares_at_the_fermi_level_percent": null}, "structure": {"cell": {"a": 8.815, "c": 4.052}, "sites": [["La", "3f", 0.4143, 0, 0], ["La", "3g", 0.7598, 0, 0.5], ["Rh", "1a", 0, 0, 0], ["Te", "2d", "1/3", "2/3", 0.5]], "relaxed_in": "r²SCAN+rVV10", "starting_structure": "a calculated one from the Alexandria database"}, "ground_state": {"method": "r²SCAN+rVV10", "program": "our DFT code", "energy_above_hull_meV_per_atom": 13, "magnetic_order": "ferromagnetic", "kind_of_order_is_decided_in_this_method": false}, "notes_on_the_results": {"notes": ["A run for this analysis departs from the ground state's: a moment differs by 0.21 μB. So one of the two isn't converged, or they are in different states. For that reason its figures, which follow, don't count as the crystal's values. Filled states per atom, of the shells that this analysis covers, with their centre, and in brackets their mean energies around the 10% and the 90% mark: La 5d, 2.3 electrons at −1.63 eV (−4.98 to −0.27); La 4f, 0.1 electrons at −1.50 eV (−3.85 to −0.20); Rh 4d, 8.2 electrons at −2.64 eV (−3.07 to −2.16); Te 5s, 1.6 electrons at −12.04 eV (−12.26 to −11.68); Te 5p, 4.2 electrons at −3.93 eV (−4.62 to −2.61). Energies are from the Fermi level, and states are counted down to −12 eV, or −17 for La 5d, Te 5s and Te 5p. A shell may have gaps between its marks, and a little weight in a distant band can pull either one far out. The d shell of La is wide enough to take in part of its neighbours' states, so its count can be too high. The f shell of La is empty in the free atom, so what is counted in it is mixed in from other states, and depends much on the projection.", "A run for this analysis departs from the ground state's: a moment differs by 0.21 μB. So one of the two isn't converged, or they are in different states. For that reason its figures, which follow, don't count as the crystal's values. States at the Fermi level, per eV and per atom of each element: La 5d 0.793, La 4f 0.090, Rh 4d 0.198, Te 5s 0.011 and Te 5p 0.066. So the states there are 73% La 5d, 8% La 4f, 3% Rh 4d, 2% Te 5p and 13% in other orbitals. The d shell of La is wide enough to take in part of its neighbours' states, so its share can be too high. The f shell of La is empty in the free atom, so its share depends much on the projection. All the states, of both spins, per eV and atom: 0.724 at the Fermi level. Below it they average 0.785 over 0.3 eV and 0.812 over 1.5 eV, and above it 0.916 and 1.189. Within 1.5 eV of the Fermi level, and averaged over about 0.1 eV, that density is highest (1.74) at +1.45 eV. It is lowest (0.14) at the lower end of that range.", "The remaining notes are on the crystal's structure and ground state.", "Learned potentials relaxed some other structures of this formula and put them higher, and DFT didn't calculate them, so one may still be lower.", "The magnetic order is undecided, since the lowest states are too close to rank with confidence. DFT often gives a metal weak moments that the real one lacks, so this one's may not be real."]}, "run_times": {"this_property": ["Our DFT code, r²SCAN+rVV10 single point with density of states, 2 runs (9 atoms, 1,296-point k-mesh for the density of states, spin-polarised): 2.0 min (225 k-points) and 2.6 min (637 k-points) on 16 vCPUs (AMD EPYC)."]}}